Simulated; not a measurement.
{"series": "surface segregation, as the strain changes (dopant: C; its sublattice: anion sites; crystal: GaN; face: (10-10); cover: none)", "what_changes": "the strain", "about": "These values are gathered from the members' own records, and the series may have further members that aren't given here. A pair of members is compared in the methods that have both. The methods disagree on it if two put it in opposite orders, each by more than any stated margin, and it's otherwise too close to tell if one is within that margin. Signs are counted likewise. A percentage is null where the mean size is within the margin. Agreement between methods doesn't show that they're right.", "quantities": [{"quantity": "the segregation energy from a deep layer to the lowest site in the outermost layer of the atoms that it replaces, with any cover left in place, in eV", "methods_and_checks": ["Plane-wave PAW DFT on slabs in the DFT code, with no zero-point terms. The structures were relaxed with r²SCAN+rVV10, and any other method is a single point on those. This sort of step missed our check against measurements. Against 6 measured segregation enthalpies on Si(001) and Ge(001), r²SCAN+rVV10 was off by 0.29 eV on average (53% of their mean size), and too low in 4. On the same structures the error was 0.30 eV (53%) in HSE06-D3(BJ), 0.26 eV (47%) in rev-vdW-DF2, 0.28 eV (51%) in RPBE. Of 9 differences over 0.3 eV between those cases, r²SCAN+rVV10 had the right sign in 8, and was off by 0.39 eV (72%) on average. The references are all one laboratory's, from growth that may not have reached equilibrium, and no compound was checked. RPBE has no dispersion term, so can put a state that dispersion binds, as it does a large adsorbed molecule, far too high. The methods' agreement is therefore also counted without it. "], "members": [{"member": "strained by −3.0% in its plane", "r²SCAN+rVV10": -0.62, "HSE06-D3(BJ)": -0.83, "rev-vdW-DF2": -0.34, "RPBE": -0.29}, {"member": "none", "r²SCAN+rVV10": -0.79, "HSE06-D3(BJ)": -0.96, "rev-vdW-DF2": -0.55, "RPBE": -0.54}, {"member": "strained by +3.0% in its plane", "r²SCAN+rVV10": -0.75, "HSE06-D3(BJ)": -0.88, "rev-vdW-DF2": -0.56, "RPBE": -0.61}], "agreement": {"margin": 0.03, "all methods but RPBE": {"on_each_member's_sign": {"agree": 3, "disagree": 0}, "on_each_pair's_order": {"agree": 2, "disagree": 0, "too_close_to_tell": 1}}, "all methods": {"on_each_member's_sign": {"agree": 3, "disagree": 0}, "on_each_pair's_order": {"agree": 2, "disagree": 1}}, "HSE06-D3(BJ) against r²SCAN+rVV10": {"on_each_member's_sign": {"agree": 3, "disagree": 0}, "on_each_pair's_order": {"agree": 3, "disagree": 0}, "mean_difference": -0.17, "mean_absolute_difference_as_percent_of_the_mean_size": 23.6, "mean_absolute_difference_in_changes_between_members_as_percent_of_their_mean_size": 47.1}, "rev-vdW-DF2 against r²SCAN+rVV10": {"on_each_member's_sign": {"agree": 3, "disagree": 0}, "on_each_pair's_order": {"agree": 2, "disagree": 0, "too_close_to_tell": 1}, "mean_difference": 0.237, "mean_absolute_difference_as_percent_of_the_mean_size": 32.9, "mean_absolute_difference_in_changes_between_members_as_percent_of_their_mean_size": 52.9}, "RPBE against r²SCAN+rVV10": {"on_each_member's_sign": {"agree": 3, "disagree": 0}, "on_each_pair's_order": {"agree": 2, "disagree": 1}, "mean_difference": 0.24, "mean_absolute_difference_as_percent_of_the_mean_size": 33.3, "mean_absolute_difference_in_changes_between_members_as_percent_of_their_mean_size": 111.8}}}, {"quantity": "the segregation energy from a deep layer to the lowest site in the second outermost layer of the atoms that it replaces, with any cover left in place, in eV", "methods_and_checks": ["Plane-wave PAW DFT on slabs in the DFT code, with no zero-point terms. The structures were relaxed with r²SCAN+rVV10, and any other method is a single point on those. This sort of step missed our check against measurements. Against 6 measured segregation enthalpies on Si(001) and Ge(001), r²SCAN+rVV10 was off by 0.29 eV on average (53% of their mean size), and too low in 4. On the same structures the error was 0.30 eV (53%) in HSE06-D3(BJ), 0.26 eV (47%) in rev-vdW-DF2, 0.28 eV (51%) in RPBE. Of 9 differences over 0.3 eV between those cases, r²SCAN+rVV10 had the right sign in 8, and was off by 0.39 eV (72%) on average. The references are all one laboratory's, from growth that may not have reached equilibrium, and no compound was checked. RPBE has no dispersion term, so can put a state that dispersion binds, as it does a large adsorbed molecule, far too high. The methods' agreement is therefore also counted without it. "], "members": [{"member": "strained by −3.0% in its plane", "r²SCAN+rVV10": -0.43, "HSE06-D3(BJ)": -0.25, "rev-vdW-DF2": -0.46, "RPBE": -0.43}, {"member": "none", "r²SCAN+rVV10": -0.56, "HSE06-D3(BJ)": -0.48, "rev-vdW-DF2": -0.57, "RPBE": -0.55}, {"member": "strained by +3.0% in its plane", "r²SCAN+rVV10": -0.56, "HSE06-D3(BJ)": -0.65, "rev-vdW-DF2": -0.47, "RPBE": -0.51}], "agreement": {"margin": 0.03, "all methods but RPBE": {"on_each_member's_sign": {"agree": 3, "disagree": 0}, "on_each_pair's_order": {"agree": 1, "disagree": 1, "too_close_to_tell": 1}}, "all methods": {"on_each_member's_sign": {"agree": 3, "disagree": 0}, "on_each_pair's_order": {"agree": 1, "disagree": 1, "too_close_to_tell": 1}}, "HSE06-D3(BJ) against r²SCAN+rVV10": {"on_each_member's_sign": {"agree": 3, "disagree": 0}, "on_each_pair's_order": {"agree": 2, "disagree": 0, "too_close_to_tell": 1}, "mean_difference": 0.0567, "mean_absolute_difference_as_percent_of_the_mean_size": 22.6, "mean_absolute_difference_in_changes_between_members_as_percent_of_their_mean_size": 207.7}, "rev-vdW-DF2 against r²SCAN+rVV10": {"on_each_member's_sign": {"agree": 3, "disagree": 0}, "on_each_pair's_order": {"agree": 1, "disagree": 0, "too_close_to_tell": 2}, "mean_difference": 0.0167, "mean_absolute_difference_as_percent_of_the_mean_size": 8.4, "mean_absolute_difference_in_changes_between_members_as_percent_of_their_mean_size": 92.3}, "RPBE against r²SCAN+rVV10": {"on_each_member's_sign": {"agree": 3, "disagree": 0}, "on_each_pair's_order": {"agree": 2, "disagree": 0, "too_close_to_tell": 1}, "mean_difference": 0.02, "mean_absolute_difference_as_percent_of_the_mean_size": 3.9, "mean_absolute_difference_in_changes_between_members_as_percent_of_their_mean_size": 38.5}}}]}